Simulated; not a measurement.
{"formula": "Cu2CdGeSe4", "space_group": "Pc", "property": "relaxed structure and formation energy", "method": {"name": "r²SCAN", "program": "dft", "known_error": "On compounds other than oxides and halides in our tests, it missed measured formation enthalpies by 0.06 eV per atom and volumes by 1.6% on average. Its competing phases and elements may have used any of our builds. Put on one zero, their energies agreed within 0.13 meV per atom in nine of ten, but about one magnetic run in fifty ended in another state."}, "notes": ["A learned potential took the relaxation's first steps, and DFT finished it. No distortion of lower symmetry was looked for, except any that an order of spins or orbitals brings, so the crystal may be unstable against one.", "The hull is built from a list of measured and predicted phases of these elements, in the same method. Most of those were relaxed by a learned potential and then loosely by DFT, which in a few left the potential's cell as it was.", "In our tests the cohesive energies of 22 transition metals missed by 0.4 eV per atom on average, and a compound carries its elements' errors in proportion.", "A label such as Cu1 counts that element's sites, in the structure's order.", "The formation energy is relative to fcc Cu, hcp Cd, diamond Ge and trigonal Se.", "The relaxed crystal is itself among the listed phases, one from the Materials Project.", "r²SCAN puts Cu's and Ag's filled d levels too high, so such a compound's gap is typically 0.6 to 1.1 eV too narrow, and can close."], "caution": "Some of these results are doubtful; see the notes after them.", "structure": {"cell": {"a": 6.636, "b": 6.988, "c": 10.376, "beta": 129.68}, "sites": [["Cu", "2a", 0, 0.1574, 0], ["Cu", "2a", 0.2585, 0.324, 0.7512], ["Cd", "2a", 0.7529, 0.3286, 0.245], ["Ge", "2a", 0.5, 0.1695, 0.4981], ["Se", "2a", 0.1561, 0.3433, 0.2482], ["Se", "2a", 0.3455, 0.1467, 0.9813], ["Se", "2a", 0.6188, 0.314, 0.7494], ["Se", "2a", 0.8792, 0.1614, 0.5159]], "relaxed_in": "r²SCAN", "before_relaxation": {"source": "a calculated one from the Materials Project", "space_group": "Pc", "cell": {"a": 6.667, "b": 7.045, "c": 10.45, "beta": 129.26}, "sites": [["Cu", "2a", 0, 0.1539, 0], ["Cu", "2a", 0.2608, 0.3338, 0.7531], ["Cd", "2a", 0.7523, 0.3308, 0.2469], ["Ge", "2a", 0.5038, 0.1659, 0.5004], ["Se", "2a", 0.159, 0.3381, 0.2496], ["Se", "2a", 0.347, 0.1517, 0.9812], ["Se", "2a", 0.6221, 0.3118, 0.7528], ["Se", "2a", 0.8885, 0.1649, 0.5204]]}}, "values": {"formation_energy_eV_per_atom": -0.406, "energy_above_hull_meV_per_atom": 15, "cohesive_energy_eV_per_atom": 3.26, "band_gap_eV": 0.2, "gap_is_direct": true, "least_direct_gap_eV": 0.2, "density_g_per_cm3": 5.63, "volume_Å3_per_atom": 23.15, "magnetic_order": "none", "dimensions_of_bonding": 3, "is_polar": true, "nearest_neighbours_Å": {"Cu–Se": 2.4, "Ge–Se": 2.4, "Cd–Se": 2.64}, "neighbours": {"Cu1 and Cu2": "4 Se at 2.40 to 2.45 Å [CuSe₄ tetrahedron, angles 101 to 113°]", "Cd": "4 Se (2 at 2.64 and 2 at 2.66 Å) [CdSe₄ tetrahedron, angles 106 to 113°]", "Ge": "4 Se (2 at 2.40, 1 at 2.41 and 1 at 2.42 Å) [GeSe₄ tetrahedron]", "Se1, Se2, Se3 and Se4": "2 Cu at 2.40 to 2.45 Å, 1 Ge at 2.40 to 2.42 Å and 1 Cd at 2.64 to 2.66 Å"}, "shortest_distances_of_other_pairs_Å": {"Cu–Cu": 3.92, "Cu–Cd": 3.94, "Cu–Ge": 3.97}, "lowest_mixture_of_other_formulas": [{"formula": "Cu5Ge2Se7", "space_group": "C2", "share_of_atoms": 0.7, "formation_energy_eV_per_atom": -0.311, "structure_is_by_analogy": true}, {"formula": "CdSe", "space_group": "P6_3mc", "share_of_atoms": 0.25, "formation_energy_eV_per_atom": -0.765, "structure_is_from": "the Materials Project"}, {"formula": "GeSe2", "space_group": "P2_1/c", "share_of_atoms": 0.037, "formation_energy_eV_per_atom": -0.317, "structure_is_from": "the Materials Project"}, {"formula": "Ge", "share_of_atoms": 0.013}], "energy_above_that_mixture_meV_per_atom": 15}, "measured": ["Measured on CdCu2GeSe4 (I-42m): band gap 1.29 eV (300 K).", "Measured on Cu2CdGeSe4 (tetragonal stannite, I-42m): band gap 1.2 eV (single crystal, 300 K, optical absorption).", "Measured on Cu2CdGeSe4 (α, stannite type, I-42m): band gap 1.2 eV.", "Measured on Cu2CdGeSe4 (stannite, I-42m): density 5.707 g/cm³ (300 K, X-ray).", "Measured on Cu2CdGeSe4 (α, stannite type, I-42m): density 5.45 g/cm³."], "notes_on_the_results": {"notes": ["With a gap as narrow as this crystal's, r²SCAN can put the wrong valley lowest, as it does in Ge.", "Through its 4 Se, each Cu shares corners with 4 Cu (Cu–Se–Cu 109 to 117°), 4 Cd and 4 Ge. Through its 4 Se, Cd shares corners with 8 Cu and 4 Ge. Through its 4 Se, Ge shares corners with 8 Cu and 4 Cd.", "Another structure of this formula, one from the Materials Project in space group I-42m, lies 12 meV per atom below the crystal. That structure has a formation energy of −0.418 eV per atom and 23.1 Å³ per atom, and is listed with 8 atoms in its primitive cell. On its own mesh of k-points, that structure's gap is 0.1 eV in r²SCAN (a full calculation, which looks between those k-points, may find it up to 1 eV narrower, or closed). The Materials Project or the COD lists a sample in that space group.", "No moments survive from a start with parallel spins.", "The band gap is direct, at Γ."]}, "run_times": {"relaxation_and_ground_state": ["The learned potential PET-MAD, first guess at the structure, which DFT may not use (16 atoms): 12 s on 4 vCPUs (AMD EPYC).", "r²SCAN single point, 3 runs (16 atoms, 36 k-points): from 25 s (light settings) to 58 s (spin-polarised) on 4 vCPUs (AMD EPYC), summing to 2.0 min.", "r²SCAN single point, 2 runs (16 atoms): 28 s (120 k-points) and 30 s (128 k-points) on 16 vCPUs (AMD EPYC).", "r²SCAN relaxation (16 atoms, 54 k-points, 4 steps): 28 s on 16 vCPUs (AMD EPYC).", "r²SCAN single point with band energies (16 atoms, 72 k-points, bands at 129 k-points): 44 s on 16 vCPUs (AMD EPYC).", "r²SCAN single point with band energies (16 atoms, 72 k-points, bands at 5 k-points): 51 s on 4 vCPUs (AMD EPYC).", "Together these used 47 vCPU-minutes."]}}